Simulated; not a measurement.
{"formula": "Al2W3O12", "space_group": "Pbcn", "property": "the optical frequencies, with the atoms that move in each", "method": {"name": "lattice dynamics at Γ, starting from the crystal as relaxed in revPBE+D3", "program": "our DFT code", "run_in": "revPBE+D3", "as_run": ["Our DFT code calculated the vibrations at Γ by perturbation theory in revPBE+D3, for the relaxed crystal."], "in_general": "The harmonic frequencies at the zone centre of the primitive cell are calculated in the ground state's own method and magnetic order, for a metal or an insulator. They leave out the longitudinal shift, anharmonicity and the rest of the zone, so they can't show that a crystal is stable. Against 15 or more crystals' measurements, r²SCAN's and HSE06's highest frequency was typically 2 or 3% off, more if soft. Our DFT code gives the force constants, or VASP the forces on displaced atoms, from which our own scripts take them. The scripts impose the crystal's symmetry and the acoustic sum rule, and find the modes."}, "notes": ["Our DFT code calculated the vibrations at Γ by perturbation theory in revPBE+D3, for the relaxed crystal."], "caution": "Some of these results are doubtful; see the notes after them.", "values": {"lowest_optical_vibration_at_Γ_in_cm⁻¹": -6, "highest_vibration_at_Γ_without_the_longitudinal_shift_in_cm⁻¹": 1028}, "structure": {"cell": {"a": 12.579, "b": 9.119, "c": 9.187}, "sites": [["Al", "8d", 0.1209, 0.2503, 0.0365], ["W", "4c", 0, 0.5237, 0.25], ["W", "8d", 0.1452, 0.0993, 0.3783], ["O", "8d", 0.0192, 0.1765, 0.4216], ["O", "8d", 0.0613, 0.3663, 0.8862], ["O", "8d", 0.0992, 0.4089, 0.1704], ["O", "8d", 0.1411, 0.0947, 0.9028], ["O", "8d", 0.1757, 0.1339, 0.1914], ["O", "8d", 0.2425, 0.1787, 0.495]], "relaxed_in": "revPBE+D3", "starting_structure": "a calculated one from the Materials Project"}, "notes_on_the_results": {"notes": ["Optical vibrations at Γ in cm⁻¹, each with the element that has the largest share of its kinetic energy: 6i (87% O), 51 (50% O), 56 (61% W), 56 (61% W), 60 (61% W), 65 (62% W), 66 (63% W), 68 (60% W), 69 (60% W), 72 (63% W), 73 (58% W), 76 (71% W), 88 (74% O), 89 (62% W), 90 (62% O), 92 (85% O), 92 (59% W), 93 (63% O), 95 (63% W), 98 (47% O), 102 (66% W), 105 (61% W), 106 (73% W), 109 (76% O), 113 (56% W), 114 (59% W), 114 (73% W), 115 (74% W), 119 (72% W), 121 (61% W), 125 (50% O), 126 (66% W), 126 (65% W), 127 (79% W), 130 (74% W), 130 (72% W), 135 (53% O), 145 (89% O), 147 (67% O), 151 (69% O), 153 (55% W), 153 (50% O), 158 (67% W), 162 (85% O), 162 (74% O), 166 (52% W), 177 (78% O), 185 (81% O), 190 (77% O), 191 (88% O), 193 (75% O), 198 (81% O), 200 (84% O), 204 (75% O), 208 (76% O), 210 (92% O), 211 (84% O), 215 (93% O), 224 (82% O), 229 (81% O), 230 (85% O), 232 (86% O), 236 (90% O), 236 (93% O), 239 (84% O), 258 (82% O), 261 (96% O), 261 (85% O), 264 (95% O), 266 (75% O), 266 (85% O), 267 (78% O), 269 (89% O), 271 (76% O), 273 (91% O), 273 (66% O), 279 (86% O), 282 (75% O), 283 (79% O), 284 (95% O), 285 (76% O), 289 (78% O), 289 (77% O), 289 (90% O), 290 (89% O), 291 (91% O), 291 (88% O), 296 (81% O), 299 (91% O), 302 (83% O), 306 (87% O), 307 (81% O), 308 (82% O), 317 (93% O), 321 (88% O), 322 (72% O), 326 (86% O), 327 (88% O), 329 (84% O), 331 (83% O), 334 (92% O), 335 (90% O), 336 (73% O), 338 (81% O), 340 (88% O), 343 (82% O), 343 (84% O), 346 (68% O), 353 (97% O), 353 (77% O), 356 (62% O), 356 (89% O), 358 (89% O), 362 (73% O), 364 (94% O), 365 (87% O), 373 (94% O), 375 (82% O), 376 (89% O), 376 (76% O), 379 (82% O), 379 (88% O), 380 (93% O), 380 (73% O), 380 (89% O), 384 (88% O), 387 (95% O), 391 (82% O), 392 (72% O), 413 (71% Al), 416 (61% Al), 421 (66% Al), 422 (71% Al), 422 (64% Al), 423 (55% Al), 425 (59% Al), 428 (61% Al), 429 (61% Al), 431 (50% O), 432 (52% Al), 434 (60% Al), 436 (47% Al), 439 (52% Al), 443 (55% Al), 455 (50% Al), 457 (67% Al), 460 (69% Al), 461 (64% Al), 465 (68% Al), 468 (49% Al), 485 (66% Al), 499 (69% Al), 501 (69% Al), 819 (89% O), 820 (90% O), 821 (89% O), 823 (89% O), 824 (89% O), 829 (89% O), 830 (89% O), 833 (89% O), 833 (89% O), 834 (89% O), 846 (90% O), 864 (90% O), 866 (90% O), 866 (91% O), 871 (91% O), 872 (90% O), 875 (90% O), 877 (91% O), 878 (91% O), 878 (91% O), 880 (90% O), 883 (91% O), 883 (90% O), 886 (90% O), 886 (91% O), 897 (91% O), 899 (91% O), 900 (91% O), 901 (91% O), 964 (94% O), 970 (96% O), 971 (92% O), 982 (96% O), 991 (96% O), 1002 (98% O), 1005 (97% O), 1005 (98% O), 1006 (96% O), 1009 (98% O), 1010 (94% O), 1010 (97% O), 1012 (97% O), 1014 (93% O), 1022 (97% O), 1022 (96% O), 1024 (98% O), 1027 (100% O), 1028 (95% O). In a polar crystal these are the transverse frequencies.", "The lowest frequency is too near zero to tell whether the crystal would distort, since for such a vibration a real one under 30 cm⁻¹ can't be told from an imaginary one.", "By site, the lowest vibration's kinetic energy is 24% O4, 16% O1, 16% O6, 14% O2, 12% O3 and 12% W1.", "With an imaginary vibration, no element's frequency in step with its copies is given, nor the root mean square of all."], "on_the_method": {"caveats": ["The lowest frequency is too near zero to tell whether the crystal would distort, since for such a vibration a real one under 30 cm⁻¹ can't be told from an imaginary one.", "D3's coefficients change steeply with this crystal's size, which may have given it a false cell, energy, modulus or magnetic order."]}}, "run_times": {"this_calculation": ["Our DFT code, revPBE+D3 DFPT Γ-point phonons with their ground state (68 atoms, 8 k-points): 2.6 min on 16 vCPUs (AMD EPYC)."]}}